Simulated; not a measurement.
{"formula": "Sr2PdCuGa4", "space_group": "Amm2", "property": "plasma frequency and Fermi velocity", "method": {"name": "r²SCAN", "program": "The DFT code and BoltzTraP2 26.3.1", "known_error": "In our tests on 28 metals, its plasma frequencies missed the measured ones by 13% in the median and were mostly too high, most of all in the magnets Fe and FeSn, at 1.7 and 2.6 times the measured."}, "notes": ["BoltzTraP2 interpolated the bands from 1446 irreducible k-points. The sums over the Fermi surface are at 300 K, without spin–orbit coupling. The plasma frequency is Drude's, unscreened. All electrons are taken to have one mean free path λ, which isn't calculated. Correlations that make electrons heavier are left out."], "structure": {"cell": {"a": 7.211, "b": 4.151, "c": 11.405}, "sites": [["Sr", "2a", 0, 0, 0], ["Sr", "2b", 0.5, 0, 0.1018], ["Pd", "2a", 0, 0, 0.2744], ["Cu", "2b", 0.5, 0, 0.8263], ["Ga", "4c", 0.1965, 0, 0.7242], ["Ga", "4c", 0.317, 0, 0.3811]], "relaxed_in": "r²SCAN", "starting_structure": "a calculated one from the Open Quantum Materials Database"}, "values": {"plasma_frequency_eV": 4.38, "rms_fermi_velocity_1e5_m_per_s": 6.17, "resistivity_times_mean_free_path_1e-16_ohm_m2": 16.9, "lowest_plasma_frequency_eV": 3.71, "highest_plasma_frequency_eV": 4.93, "resistivity_times_mean_free_path_along_best_axis_1e-16_ohm_m2": 14.0, "resistivity_times_mean_free_path_along_worst_axis_1e-16_ohm_m2": 20.0}, "ground_state": {"method": "r²SCAN", "program": "dft", "energy_above_hull_meV_per_atom": 42, "magnetic_order": "none"}, "notes_on_the_results": {"notes": ["The plasma frequency is 4.93 eV along b, 4.41 along a and 3.71 along c, with a root mean square of 4.38. On their own k-mesh, these sums have 0.41 states per eV and atom at the Fermi level.", "The resistivity times λ is 14.0 × 10⁻¹⁶ Ω m² along b, 17.6 along a and 20.0 along c, with a harmonic mean of 16.9."]}, "run_times": {"this_property": ["r²SCAN single point with band energies (8 atoms, 300 k-points, bands at 99 k-points): 38 s on 4 vCPUs (AMD EPYC).", "r²SCAN single point with band energies, 6 runs (8 atoms, 300 k-points): from 15 s (bands at 228 k-points) to 39 s (bands at 1,446 k-points) on 16 vCPUs (AMD EPYC), summing to 2.4 min.", "BoltzTraP2, band interpolation and Boltzmann transport, 4 runs (8 atoms, 6 bands): from 6 s (99 irreducible k-points) to 20 s (1,446 irreducible k-points) on 4 vCPUs (AMD EPYC), summing to 44 s.", "Together these used 43 vCPU-minutes."]}}